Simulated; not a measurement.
{"formula": "Lu6WO12", "space_group": "R-3", "property": "point defect", "of": {"defect": "interstitial Lu"}, "method": {"name": "HSE06 supercell at one k-point, with the atoms held where r²SCAN left them after a search in PBEsol, and corrected for its size", "program": "VASP 6.6.1, with our DFT code for the band gap and the permittivities, and pydefect 0.10.1 for the correction"}, "notes": ["Charges from +3 to +1 were calculated, in a supercell of 76 atoms whose images lie 9.6 Å apart. There, at one mean-value k-point, away from Γ, VASP relaxed eight defect structures with PBEsol, and then, with r²SCAN, the best at each charge that the defect held. A relaxation stops, often at its first step in the second functional, once it is predicted to gain under 4 meV more in the first or 8 meV in the second, and that gain is counted. One that runs out of steps may have up to 50 meV left. The size correction (after Kumagai and Oba) uses a static permittivity of 18 to 27 by axis.", "Each charge's spin was chosen at a k-point that splits degenerate levels, and in PBEsol unless another came close there, so a higher one may be the true one. Only its likeliest places were calculated, so a lower one may have been missed. Only the nearest neighbours are listed, so longer bonds may be left out.", "In such a compound of W, HSE06's gap may be too wide as well as too narrow, and the levels' depths err with it.", "The remaining notes are on the crystal's structure and ground state.", "In a wide-gap oxide of Ti, V, Nb, Ta, Mo or W, the gap in r²SCAN is typically 0 to 15% below the measured edge of absorption, by our tests.", "With spin–orbit coupling a gap in r²SCAN is usually too narrow, so it needn't be nearer the real one than the gap without."], "caution": "Some of these results are doubtful; see the notes after them.", "values": {"host_band_gap_eV": 4.32, "stable_charges": [3, 2, 1, 0], "further_charges_may_be_stable": true, "transition_levels": [{"charges": "+3/+2", "above_valence_band_eV": 2.78, "below_conduction_band_eV": 1.54}, {"charges": "+2/+1", "above_valence_band_eV": 3.61, "below_conduction_band_eV": 0.71}, {"charges": "+1/0", "above_valence_band_eV": null, "below_conduction_band_eV": null}]}, "structure": {"cell": {"a": 9.601, "c": 9.118}, "sites": [["Lu", "18f", 0.0395, 0.2535, 0.6422], ["W", "3a", 0, 0, 0], ["O", "18f", 0.0301, 0.2209, 0.3981], ["O", "18f", 0.0338, 0.1836, 0.8852]], "relaxed_in": "r²SCAN", "starting_structure": "a calculated one from the Alexandria database"}, "ground_state": {"method": "r²SCAN", "program": "our DFT code", "energy_above_hull_meV_per_atom": 0, "magnetic_order": "none"}, "notes_on_the_results": {"notes": ["VASP then ran HSE06 on three of the defect's structures and on the perfect cell, with the atoms held. Those are the states that were stable in r²SCAN or might become so, and the hybrid hasn't tested any other charge. The valence-band top is the perfect cell's highest level, moved by r²SCAN's step from its k-point to the true top, and the gap of 4.3 eV is HSE06's by our DFT code. These values leave out spin–orbit coupling, which narrows the ground state's gap by 0.24 eV.", "As the Fermi level rises through the gap, the defect's charge goes from +3 to +2, then +1, then 0. (+3/+2) lies 2.78 eV above the valence-band top and 1.54 eV below the conduction-band bottom. (+2/+1) lies 3.61 eV above the valence-band top and 0.71 eV below the conduction-band bottom. (+1/0) isn't settled: at a charge of 0, its electron might trap itself in so polar a crystal, and no distortion that would trap it was calculated. It isn't known whether the defect can turn negative.", "Counting from the valence-band top, the study from r²SCAN's energies, in the same gap, has (+3/+2) at 2.86 eV; (+2/+1) at 3.60 eV; (+1/0) not settled.", "At a charge of +3, it has 6 O at 2.14 Å. At a charge of +2, with one unpaired electron and 75% of the atoms' spin on one W, it has 6 O at 2.19 Å. At a charge of +1, it has 6 O at 2.16 to 2.29 Å."], "on_the_method": {"known_error": "This sort of defect wasn't checked systematically, but donors' levels deeper than 0.1 eV were 0.3 eV from measured ones on average, and anion vacancies' 0.5 eV."}}, "run_times": {"this_property": ["Our DFT code, r²SCAN single point (19 atoms, 54 k-points): 7 s on 4 vCPUs (AMD EPYC 9R45).", "Our DFT code, HSE06 single point with band energies (19 atoms, 3×3×3 k-mesh, bands at 4 k-points): 88 s on 16 vCPUs (AMD EPYC).", "Our DFT code, r²SCAN single point with band energies (19 atoms, 100 k-points, bands at 4 k-points): 15 s on 4 vCPUs (AMD EPYC).", "Our DFT code, r²SCAN DFPT Γ-point phonons, permittivity and Born charges with their ground state (19 atoms, 54 k-points, further k-points of its own for the field's response): 4.3 min on 4 vCPUs (Intel Xeon Platinum 8488C).", "pydefect, finite-size charge corrections, 14 runs: 2 to 4 s each on 4 vCPUs, summing to 35 s.", "Its runs, timed or not, include those on the perfect crystal, and the semilocal search for the defect's structures."]}}